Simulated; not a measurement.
{"formula": "ScZrN2", "space_group": "P4/mmm", "property": "relaxed structure and formation energy", "method": {"name": "r²SCAN", "program": "dft", "known_error": "On compounds other than oxides and halides in our tests, it missed measured formation enthalpies by 0.06 eV per atom and volumes by 1.6% on average. Its competing phases and elements may have used any of our builds. Put on one zero, their energies agreed within 0.13 meV per atom in nine of ten, but about one magnetic run in fifty ended in another state."}, "notes": ["A learned potential took the relaxation's first steps, and DFT finished it. No distortion of lower symmetry was looked for, except any that an order of spins or orbitals brings, so the crystal may be unstable against one.", "The hull is built from a list of measured and predicted phases of these elements, in the same method. Most of those were relaxed by a learned potential and then loosely by DFT, which in a few left the potential's cell as it was.", "In our tests the cohesive energies of 22 transition metals missed by 0.4 eV per atom on average, and a compound carries its elements' errors in proportion.", "The states at the Fermi level are averaged over about 0.1 eV.", "A label such as N1 counts that element's sites, in the structure's order.", "The formation energy is relative to hcp Sc (ferromagnetic in r²SCAN, unlike the real metal; the moments lower that metal by about 40 meV per Sc atom), ω-Zr (lower in r²SCAN than its usual form) and N₂ molecules.", "Our list of phases has no other structure of this formula, so none was compared."], "structure": {"cell": {"a": 3.213, "c": 4.532}, "sites": [["Sc", "1a", 0, 0, 0], ["Zr", "1d", 0.5, 0.5, 0.5], ["N", "1b", 0, 0, 0.5], ["N", "1c", 0.5, 0.5, 0]], "relaxed_in": "r²SCAN", "before_relaxation": {"source": "a calculated one, made by putting other elements into a structure from the Materials Project or the Crystallography Open Database and relaxing it with the learned potential PET-OMat", "space_group": "P4/mmm", "cell": {"a": 3.225, "c": 4.537}, "sites": [["Sc", "1a", 0, 0, 0], ["Zr", "1d", 0.5, 0.5, 0.5], ["N", "1b", 0, 0, 0.5], ["N", "1c", 0.5, 0.5, 0]]}}, "values": {"formation_energy_eV_per_atom": -2.106, "energy_above_hull_meV_per_atom": 0, "cohesive_energy_eV_per_atom": 6.93, "band_gap_eV": 0.0, "states_at_fermi_level_per_eV_per_atom": 0.21, "unenhanced_sommerfeld_coefficient_mJ_per_K2_per_mol_of_atoms": 0.5, "density_g_per_cm3": 5.83, "volume_Å3_per_atom": 11.69, "magnetic_order": "none", "dimensions_of_bonding": 3, "is_polar": false, "nearest_neighbours_Å": {"Sc–N": 2.27, "Zr–N": 2.27}, "neighbours": {"Sc": "6 N at 2.27 Å, 8 Zr at 3.21 Å and 4 Sc at 3.21 Å [ScN₆ octahedron]", "Zr": "6 N at 2.27 Å, 8 Sc at 3.21 Å and 4 Zr at 3.21 Å [ZrN₆ octahedron]", "N1": "2 Sc at 2.27 Å and 4 Zr at 2.27 Å", "N2": "2 Zr at 2.27 Å and 4 Sc at 2.27 Å"}, "lowest_mixture_of_other_formulas": [{"formula": "ScZr2N3", "space_group": "Immm", "share_of_atoms": 0.5, "formation_energy_eV_per_atom": -2.052, "structure_is_from": "Alexandria"}, {"formula": "Sc2ZrN3", "space_group": "Immm", "share_of_atoms": 0.5, "formation_energy_eV_per_atom": -2.145, "structure_is_from": "Alexandria"}], "energy_above_that_mixture_meV_per_atom": -7}, "notes_on_the_results": {"notes": ["Through its 6 N, Sc shares edges with 4 Sc and 8 Zr, and corners with 6 Sc (Sc–N–Sc 180°). Through its 6 N, Zr shares edges with 8 Sc and 4 Zr, and corners with 6 Zr (Zr–N–Zr 180°).", "The relaxed crystal is itself among the listed phases, one from OQMD.", "No lower state came from starting with parallel spins."]}, "run_times": {"relaxation_and_ground_state": ["r²SCAN single point, 4 runs (4 atoms): from 2 s (640 k-points, light settings) to 6 s (245 k-points, spin-polarised) on 4 vCPUs, summing to 18 s.", "r²SCAN relaxation (4 atoms, 768 k-points, 4 steps): 8 s on 4 vCPUs (AMD EPYC).", "r²SCAN relaxation (4 atoms, 4,500 k-points, 4 steps): 8 s on 16 vCPUs (AMD EPYC).", "r²SCAN single point with band energies (4 atoms, 864 k-points, bands at 366 k-points): 9 s on 4 vCPUs (Intel Xeon 6975P-C).", "Together these used 4.5 vCPU-minutes."]}}